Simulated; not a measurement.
{"formula": "Ni6Sb", "space_group": "R-3m", "property": "Mössbauer parameters", "of": {"nucleus": "121Sb"}, "method": {"name": "r²SCAN", "program": "dft", "known_error": "In our tests its isomer shifts missed 16 measured ones by 0.5 mm/s on average, and its quadrupole couplings missed 83 measured ones of various elements, three of them Sb's, by 10% in the median."}, "notes": ["The parameters are for atoms at rest. Velocities are for the γ ray of 37.13 keV. The coupling is eQVzz, for the ground level's tabulated quadrupole moment Q of −543 mb (Stone, IAEA, INDC(NDS)-0833, 2021).", "The isomer shift is against InSb, from the density at the nucleus by a straight line that is fitted to the measured shifts of 16 sites. In our tests that line put InSb itself at +0.47 mm/s, and not at zero. How well it ranks similar crystals hasn't been tested.", "Spin–orbit coupling is left out, which can move the gradients at and beside Sb. In our tests it moved some heavy elements' by next to nothing, and Bi's in Bi₂Se₃ by over half."], "caution": "The crystal's structure or ground state is in some doubt; see the notes after the results.", "structure": {"cell": {"a": 4.033, "c": 17.427}, "sites": [["Ni", "6c", 0, 0, 0.1449], ["Ni", "6c", 0, 0, 0.2826], ["Ni", "6c", 0, 0, 0.4338], ["Sb", "3a", 0, 0, 0]], "relaxed_in": "r²SCAN", "starting_structure": "a calculated one from the Alexandria database"}, "values": {"sites": {"Sb": {"isomer_shift_mm_per_s": 3.31, "quadrupole_coupling_mm_per_s": -1.36, "Vzz_1e21_V_per_m2": 3.1, "asymmetry": 0, "Vzz_axis": "along c (towards a neighbouring Ni)"}}}, "ground_state": {"method": "r²SCAN", "program": "dft", "energy_above_hull_meV_per_atom": 115, "magnetic_order": "none", "kind_of_order_is_decided_in_this_method": false}, "notes_on_the_results": {"notes": ["By Löwdin's projections, Sb's valence shell holds 1.56 s and 3.71 p electrons, of which the p orbital along the axis of Vzz holds 1.22 electrons, and the two across it 1.25 each on average. These counts move charge from anions to cations, so they compare only between sites with like neighbours, and to about 0.03 electron. In our tests an imbalance of under 0.2 electron followed the gradient poorly. In a few test crystals an s electron was worth about −19 mm/s of shift, and a p electron +1.", "The remaining notes are on the crystal's structure and ground state.", "The magnetic order is undecided, since the lowest states are too close to rank with confidence."]}, "run_times": {"this_property": ["r²SCAN single point with electric field gradients (7 atoms, 5,324 k-points): 18 s on 16 vCPUs (AMD EPYC).", "r²SCAN single point with electric field gradients (7 atoms, 2,560 k-points): 34 s on 4 vCPUs (AMD EPYC).", "r²SCAN single point (7 atoms, 1,350 k-points): 27 s on 4 vCPUs (AMD EPYC).", "Together these used 8.9 vCPU-minutes."]}}